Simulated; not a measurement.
{"formula": "Mn5Si", "space_group": "C2/m", "property": "Bader charges", "method": {"name": "r²SCAN, with Bader's analysis of the density", "program": "our DFT code", "known_error": "In our tests on over 100 crystals, our DFT code's and VASP's mean charges of an element differed by 0.01 e in the median, and by about 0.3 e at most, in perchlorates, where our DFT code's match a calculation with all the electrons."}, "notes": ["Sites are numbered by element in the order of the structure's list, and are given only where an element's atoms differ by 0.05 e or more.", "A Bader charge is not an oxidation state: in a salt it's usually smaller, and in an alloy it also counts how the atoms share the space.", "Our own script averages the atoms' charges, and gives any maximum of the density on a bond between two like atoms of a non-metal or metalloid to those atoms.", "Electrons between the atoms, as in an electride, count as an atom's unless the density has a maximum there.", "The remaining notes are on the crystal's structure and ground state.", "r²SCAN can give a metal moments that are too large, or that the real one lacks, and can choose the wrong order.", "r²SCAN's large moments on Mn made several metals' volumes over 5% too large in our tests."], "caution": "The crystal's structure or ground state is in some doubt; see the notes after the results.", "values": {"mean_charges_e": {"Mn": 0.13, "Si": -0.67}, "charges_of_unlike_sites_e": {"Mn1": 0.04, "Mn2": 0.24, "Mn3": 0.07}, "mean_basin_volumes_Å3": {"Mn": 12.0, "Si": 15.2}}, "structure": {"cell": {"a": 8.065, "b": 3.712, "c": 5.218, "beta": 105.76}, "sites": [["Mn", "2a", 0, 0, 0], ["Mn", "4i", 0.3364, 0, 0.173], ["Mn", "4i", 0.3321, 0, 0.6642], ["Si", "2c", 0, 0, 0.5]], "relaxed_in": "r²SCAN", "starting_structure": "a calculated one from the Alexandria database"}, "ground_state": {"method": "r²SCAN", "program": "our DFT code", "energy_above_hull_meV_per_atom": 59, "magnetic_order": "ferrimagnetic"}, "notes_on_the_results": {"notes": ["The remaining notes are on the crystal's structure and ground state.", "The crystal's relaxation moved far from the starting structure.", "Another structure of this formula, one from Alexandria in space group Amm2, lies 14 meV per atom below the crystal."]}, "run_times": {"this_property": ["Our DFT code, r²SCAN single point with Bader charges (6 atoms, 1,280 k-points, spin-polarised): 46 s on 16 vCPUs (AMD EPYC)."]}}